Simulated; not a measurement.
{"formula": "Rb2PuS3", "space_group": "C2/m", "property": "relaxed structure and formation energy", "method": {"name": "r²SCAN+rVV10", "program": "dft", "known_error": "On compounds of Pa to Cm in our tests, with or without rVV10, it missed over 50 measured formation enthalpies by 0.07 to 0.08 eV per atom and 147 volumes by 2.2% on average."}, "notes": ["A learned potential took the relaxation's first steps, and DFT finished it. No distortion of lower symmetry was looked for, except any that an order of spins or orbitals brings, so the crystal may be unstable against one.", "The values with spin–orbit coupling rest on a further run, with no atom moved and the spins started along c. All the others leave it out. With Pa to Cm we haven't tested the coupling's effect on the formation energy against measurement, and it can differ much between functionals and between programs.", "The hull is built from a list of measured and predicted phases of these elements, in the same method. Most of those were relaxed by a learned potential and then loosely by DFT, which in a few left the potential's cell as it was.", "In our tests the cohesive energies of Th to Cm missed by up to 1 eV per atom.", "The density takes Pu's mass number as 244.", "A label such as Rb1 counts that element's sites, in the structure's order.", "The formation energy is relative to bcc Rb, distorted δ-Pu (not its usual form, antiferromagnetic in r²SCAN+rVV10, unlike the real metal) and orthorhombic S₈.", "Our list of phases has no other structure of this formula, so none was compared.", "A partly filled 5f shell has several states in r²SCAN, and a calculation can end in one that is up to 0.1 eV per atom above the lowest, with another gap and another ranking of the magnetic orders.", "The moments on plutonium are the spins alone, without the orbital moment, which opposes the spin and is usually as large or larger. The real moments on plutonium, and their order, may be quite different, or they may vanish. With five 5f electrons plutonium's real moment is about 1 μB at most, and with six it is zero, so a larger spin here doesn't mean a larger real moment.", "Plutonium has no stable isotope, so this crystal is radioactive.", "With spin–orbit coupling a gap in r²SCAN+rVV10 is usually too narrow, so it needn't be nearer the real one than the gap without.", "r²SCAN+rVV10 can choose the wrong magnetic order, or give one to a crystal that really has none."], "caution": "Some of these results are doubtful; see the notes after them.", "structure": {"cell": {"a": 7.323, "b": 12.767, "c": 7.966, "beta": 108.41}, "sites": [["Rb", "2a", 0, 0, 0], ["Rb", "2d", 0, 0.5, 0.5], ["Rb", "4g", 0, 0.3499, 0], ["Pu", "4h", 0, 0.1679, 0.5], ["S", "4i", 0.1827, 0, 0.6931], ["S", "8j", 0.2398, 0.1929, 0.2998]], "relaxed_in": "r²SCAN+rVV10", "before_relaxation": {"source": "a calculated one from the Alexandria database", "space_group": "C2/m", "cell": {"a": 7.392, "b": 12.784, "c": 8.077, "beta": 108.24}, "sites": [["Rb", "2a", 0, 0, 0], ["Rb", "2d", 0, 0.5, 0.5], ["Rb", "4g", 0, 0.3465, 0], ["Pu", "4h", 0, 0.1675, 0.5], ["S", "4i", 0.1802, 0, 0.6927], ["S", "8j", 0.2387, 0.1937, 0.3043]]}}, "values": {"formation_energy_eV_per_atom": -1.693, "energy_above_hull_meV_per_atom": 0, "cohesive_energy_eV_per_atom": 4.13, "band_gap_eV": 0.67, "gap_is_direct": false, "least_direct_gap_eV": 0.7, "density_g_per_cm3": 4.81, "volume_Å3_per_atom": 29.44, "magnetic_order": "ferromagnetic", "kind_of_order_is_decided_in_this_method": false, "net_moment_μB_per_formula_unit": 4.0, "formation_energy_with_spin_orbit_eV_per_atom": -1.707, "band_gap_with_spin_orbit_eV": 0.54, "dimensions_of_bonding": 3, "is_polar": false, "nearest_neighbours_Å": {"Pu–S": 2.72, "Rb–S": 3.14}, "neighbours": {"Rb1": "6 S (2 at 3.14 and 4 at 3.49 Å)", "Rb2": "6 S (2 at 3.17 and 4 at 3.21 Å) [RbS₆ octahedron, angles 80 to 100°]", "Rb3": "6 S (2 at 3.19, 2 at 3.39 and 2 at 3.54 Å)", "Pu": "6 S (2 at 2.72, 2 at 2.73 and 2 at 2.74 Å) [PuS₆ octahedron, angles 76 to 98°]", "S1": "2 Pu at 2.73 Å (104° apart) and 4 Rb (1 at 3.14, 1 at 3.17 and 2 at 3.39 Å)", "S2": "2 Pu at 2.72 and 2.74 Å (101° apart) and 4 Rb at 3.19 to 3.54 Å"}, "shortest_distances_of_other_pairs_Å": {"Rb–Rb": 3.83}, "lowest_mixture_of_other_formulas": [{"formula": "RbPuS2", "space_group": "R-3m", "share_of_atoms": 0.667, "formation_energy_eV_per_atom": -1.953, "structure_is_by_analogy": true}, {"formula": "Rb2S2", "space_group": "P-62m", "share_of_atoms": 0.333, "formation_energy_eV_per_atom": -1.103, "structure_is_from": "the Materials Project"}], "energy_above_that_mixture_meV_per_atom": -23}, "notes_on_the_results": {"notes": ["Through its 6 S, Pu shares edges with 3 Pu. That count leaves out Rb.", "The relaxed crystal is itself among the listed phases, one from Alexandria.", "The magnetic order is undecided, since the lowest states are too close to rank with confidence.", "The band gap is indirect, from the zone-boundary point k = (0, 1, 0) to Γ. Both edges of the gap belong to the majority spin. The least direct gap within one spin lies at Γ. r²SCAN puts the filled 5f levels of plutonium too high and the empty ones too low, so the real gap may be much wider than r²SCAN's. Here k is in the reciprocal axes of the conventional cell.", "Spin–orbit coupling changes the gap by at most a third, and on average narrows the direct gaps by under a third of the least one, so the bands are taken not to be inverted by it.", "A run with spin–orbit coupling can settle in several states, so it was started both afresh and from the saved density of a run without the coupling. The start from the density gives the values with the coupling, since it ended 9 meV per Pu atom below the fresh start, which had a gap of 0.48 eV. These starts can't rule out a still lower state. Each run that read the density was on the DFT code, and its time includes a repeat of the run that saved it."]}, "run_times": {"relaxation_and_ground_state": ["The learned potential PET-OMat, first guess at the structure, which DFT may not use (12 atoms): 12 s on 4 vCPUs (AMD EPYC).", "r²SCAN+rVV10 single point, 4 runs (12 atoms, spin-polarised): from 76 s (40 k-points, light settings) to 93 s (24 k-points) on 4 vCPUs (Intel Xeon), summing to 5.8 min.", "r²SCAN+rVV10 single point, 14 runs (spin-polarised): from 27 s (12 atoms, 4×4×4 k-mesh, light settings) to 3.2 min (48 atoms, 16 k-points, light settings) on 16 vCPUs, summing to 15 min.", "r²SCAN+rVV10 relaxation (12 atoms, 63 k-points, spin-polarised, 5 steps): 2.5 min on 16 vCPUs (Intel Xeon).", "r²SCAN+rVV10 single point with band energies, 3 runs (12 atoms, spin-polarised): from 64 s (120 k-points, bands at 111 k-points) to 88 s (120 k-points, bands at 21 k-points) on 16 vCPUs, summing to 3.6 min.", "r²SCAN+rVV10+SOC single point with band energies, 2 runs (12 atoms, 36 k-points): 2.1 min (bands at 14 k-points) and 7.6 min (with a search for the band edges over many further k-points) on 16 vCPUs.", "r²SCAN+rVV10+SOC single point with band energies, 2 runs (12 atoms, 36 k-points): 7.6 min (bands at 14 k-points) and 22 min (with a search for the band edges over many further k-points) on 4 vCPUs (Intel Xeon).", "Together these used 11 vCPU-hours."]}}